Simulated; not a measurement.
{"formula": "Ir2PdZn8", "space_group": "Cmmm", "property": "plasma frequency and Fermi velocity", "method": {"name": "r²SCAN", "program": "The DFT code and BoltzTraP2 26.3.1", "known_error": "In our tests on 28 metals, its plasma frequencies missed the measured ones by 13% in the median and were mostly too high, most of all in the magnets Fe and FeSn, at 1.7 and 2.6 times the measured."}, "notes": ["BoltzTraP2 interpolated the bands from 553 irreducible k-points. The sums over the Fermi surface are at 300 K, without spin–orbit coupling. The plasma frequency is Drude's, unscreened. All electrons are taken to have one mean free path λ, which isn't calculated. Correlations that make electrons heavier are left out."], "values": {"plasma_frequency_eV": 4.8, "rms_fermi_velocity_1e5_m_per_s": 5.8, "resistivity_times_mean_free_path_1e-16_ohm_m2": 13.3, "lowest_plasma_frequency_eV": 4.23, "highest_plasma_frequency_eV": 5.75, "resistivity_times_mean_free_path_along_best_axis_1e-16_ohm_m2": 9.0, "resistivity_times_mean_free_path_along_worst_axis_1e-16_ohm_m2": 18.4}, "structure": {"cell": {"a": 7.775, "b": 10.127, "c": 4.144}, "sites": [["Ir", "4i", 0, 0.1258, 0], ["Pd", "2c", 0.5, 0, 0.5], ["Zn", "4h", 0.1685, 0, 0.5], ["Zn", "4j", 0, 0.2542, 0.5], ["Zn", "8p", 0.1666, 0.3651, 0]], "relaxed_in": "r²SCAN", "starting_structure": "a calculated one from the Alexandria database"}, "ground_state": {"method": "r²SCAN", "program": "dft", "energy_above_hull_meV_per_atom": 95, "magnetic_order": "none"}, "notes_on_the_results": {"notes": ["The plasma frequency is 5.75 eV along c, 4.24 along a and 4.23 along b, with a root mean square of 4.80. On their own k-mesh, these sums have 0.39 states per eV and atom at the Fermi level.", "The resistivity times λ is 9.00 × 10⁻¹⁶ Ω m² along c, 16.8 along a and 18.4 along b, with a harmonic mean of 13.3."]}, "run_times": {"this_property": ["r²SCAN single point with band energies, 5 runs (11 atoms, 250 k-points): from 11 s (bands at 88 k-points) to 31 s (bands at 320 k-points) on 16 vCPUs (Intel Xeon), summing to 1.8 min.", "BoltzTraP2, band interpolation and Boltzmann transport, 3 runs (11 atoms, 7 bands): from 7 s (88 irreducible k-points) to 9 s (553 irreducible k-points) on 4 vCPUs (AMD EPYC), summing to 25 s.", "Together these used 30 vCPU-minutes."]}}